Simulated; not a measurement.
{"formula": "Al2O3", "space_group": "Pbcn", "property": "point defect", "of": {"defect": "S on O's site", "site": ["O", "8d", 0.1541, 0.393, 0.3981]}, "method": {"name": "DD-RSH-CAM supercell at one k-point, with the atoms held where r²SCAN left them after a search in PBEsol, and corrected for its size", "program": "VASP 6.6.1, with our DFT code for the band gap and the permittivities, and pydefect 0.10.1 for the correction", "known_error": "This sort of defect wasn't checked systematically, but donors' levels deeper than 0.1 eV were 0.4 eV from measured ones on average, and anion vacancies' 0.2 eV."}, "notes": ["No charge more positive than +4 was calculated, though it may reach one, so a level may be missing. An electron that might trap itself beside it wasn't sought. Only the nearest neighbours are listed, so longer bonds may be left out.", "The remaining notes are on the crystal's structure and ground state.", "The gap in r²SCAN is typically 20 to 30% too narrow, by our tests."], "caution": "Some of these results are doubtful; see the notes after them.", "structure": {"cell": {"a": 7.018, "b": 4.798, "c": 4.939}, "sites": [["Al", "8d", 0.1093, 0.2479, 0.031], ["O", "4c", 0, 0.9501, 0.25], ["O", "8d", 0.1541, 0.393, 0.3981]], "relaxed_in": "r²SCAN", "starting_structure": "a calculated one from the Materials Project"}, "values": {"host_band_gap_eV": 9.33, "stable_charges": [4, 2, 0], "further_charges_may_be_stable": true, "transition_levels": [{"charges": "+4/+2", "above_valence_band_eV": 2.52, "below_conduction_band_eV": 6.81}, {"charges": "+2/0", "above_valence_band_eV": 3.14, "below_conduction_band_eV": 6.19}]}, "ground_state": {"method": "r²SCAN", "program": "our DFT code", "energy_above_hull_meV_per_atom": 101, "magnetic_order": "none"}, "notes_on_the_results": {"notes": ["Charges from +4 to −2 were calculated, in a supercell of 80 atoms whose images lie 9.6 Å apart. There, at one mean-value k-point, away from Γ, VASP relaxed 24 defect structures with PBEsol, and then, with r²SCAN, the best at each charge that the defect held. A relaxation stops, often at its first step in the second functional, once it is predicted to gain under 4 meV more in the first or 8 meV in the second, and that gain is counted. One that runs out of steps may have up to 50 meV left. The size correction (after Kumagai and Oba) uses a static permittivity of 9.9 to 13.8 by axis. Of two sites it is on the one that is lowest at a charge of 0, by 0.86 eV in PBEsol. Its other charges were started only there, and on another site its levels may differ.", "VASP then ran DD-RSH-CAM on five of the defect's structures and on the perfect cell, with the atoms held. Those are the states that were stable in r²SCAN or might become so, and the hybrid hasn't tested any other charge. The valence-band top is the perfect cell's highest level, moved by r²SCAN's step from its k-point to the true top, and the gap of 9.3 eV is DD-RSH-CAM's by our DFT code. DD-RSH-CAM's share of exact exchange falls from 100% at short range to 31% at long range, which is the inverse of the crystal's electronic permittivity, and is half way between at 0.3 Å.", "As the Fermi level rises through the gap, the defect's charge goes from +4 to +2, then 0. (+4/+2) lies 2.52 eV above the valence-band top and 6.81 eV below the conduction-band bottom. It takes more than one electron at once (negative U), and there the charge +3 lies 1.23 eV higher. (+2/0) lies 3.14 eV above the valence-band top and 6.19 eV below the conduction-band bottom. It takes more than one electron at once (negative U), and there the charge +1 lies 0.21 eV higher. No negative state was found to be stable in the gap.", "Counting from the valence-band top, the study from r²SCAN's energies, in HSE06's gap of 7.5 eV, has (+4/+2) at 1.11 eV; (+2/+1) at 1.87 eV; (+1/0) at 2.05 eV. That puts (+4/+2) 6.38 eV, (+2/+1) 5.62 eV and (+1/0) 5.44 eV below HSE06's conduction-band bottom.", "At a charge of 0, it has 4 Al at 2.11 to 2.21 Å, where O had 4 Al at 1.87 to 2.01 Å. At a charge of +2, it has 1 O at 1.74 Å and 1 Al at 2.07 Å, where O had 4 Al at 1.87 to 2.01 Å (of which 3 Al are now 2.22 to 2.73 Å away), and lies 0.5 Å off the site. At a charge of +4, it has 2 O at 1.60 to 1.68 Å, where O had 4 Al at 1.87 to 2.01 Å (of which 4 Al are now 2.22 to 3.30 Å away), and lies 1.2 Å off the site, and one Al atom has moved 1.1 Å away from the defect's site.", "At a charge of +4, DD-RSH-CAM leaves a force of 1.9 eV/Å, net of any in the perfect cell, on an atom, so that state might gain up to some tenths of an eV by relaxing.", "In the study in r²SCAN, the last hole at a charge of +4 is bound hardly more deeply, if at all, than one that traps itself in the perfect crystal, which gains 1.03 eV with its self-interaction avoided. So it may belong or pass to the host, and that charge may not be stable. In our tests on nine oxides of Zn, Cd or main-group metals, DD-RSH-CAM's gap was always wider than the measured one, by 0.7 eV on average. So this gap may be too wide, and levels may lie nearer one edge or both than is given.", "The remaining notes are on the crystal's structure and ground state.", "The crystal lies 101 meV per atom above another structure of this formula, a measured one (COD 2300448) in space group R-3c."]}, "run_times": {"this_property": ["Our DFT code, r²SCAN DFPT permittivity and Born charges with their ground state (20 atoms, 72 k-points, further k-points of its own for the field's response): 12 s on 4 vCPUs (AMD EPYC 9R45).", "Our DFT code, RPA@r²SCAN dielectric matrix at one q-point with its ground state (20 atoms, 4 k-points, 694 empty bands, 150 eV screening cutoff): 6 s on 16 vCPUs (AMD EPYC).", "Our DFT code, DD-RSH-CAM single point (20 atoms, 32 k-points): 11 s on 16 vCPUs (AMD EPYC).", "Our DFT code, r²SCAN single point (20 atoms, 72 k-points): 9 s on 4 vCPUs (Intel Xeon Platinum 8375C).", "Our DFT code, HSE06 single point (20 atoms, 32 k-points): 9 s on 16 vCPUs (AMD EPYC).", "Our DFT code, r²SCAN single point with band energies (20 atoms, 96 k-points, bands at 4 k-points): 6 s on 16 vCPUs (AMD EPYC).", "Our DFT code, r²SCAN DFPT Γ-point phonons, permittivity and Born charges with their ground state (20 atoms, 72 k-points, further k-points of its own for the field's response): 20 s on 16 vCPUs (AMD EPYC).", "pydefect, finite-size charge corrections, 28 runs: 1 to 3 s each on 4 vCPUs (AMD EPYC), summing to 75 s.", "Its runs, timed or not, include those on the perfect crystal, and the semilocal search for the defect's structures."]}}